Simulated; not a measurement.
{"formula": "Na3Ni3IO8", "space_group": "R-3m", "property": "electric field gradients and quadrupole couplings", "method": {"name": "r²SCAN+U (U = 2.4 eV on Ni)", "program": "our DFT code", "known_error": "In our tests on 74 crystals, none a known magnet or with a U, 83 quadrupole couplings lay typically 10% from the measured ones, but small ones can be far off, and in four salts with nearly degenerate d orbitals Fe's Mössbauer splittings were mostly 1.6 to 3 times too large."}, "notes": ["The gradients are for atoms at rest. Vzz is the tensor's principal value of largest size. A coupling is the size of eQVzz/h, for the isotope's tabulated quadrupole moment Q (Stone, IAEA, INDC(NDS)-0833, 2021). A site's number counts its element's sites in the structure's order.", "Spin–orbit coupling is left out, which can move the gradients at and beside I. In our tests it moved some heavy elements' by next to nothing, and Bi's in Bi₂Se₃ by over half.", "The gradient at Ni is less sure than the known error says. In our repeats of gradients over 0.3 × 10²¹ V/m² that passed our other checks, our DFT code's and VASP's sizes differed by over a quarter at 17 of 48 sites of Ni and 12 of 44 of Ir, against 4% of all others.", "The gradients are those of the magnetic state, whose order, uneven filling of the orbitals or slight distortion can give a site a gradient or an asymmetry that the structure's symmetry forbids. Where it makes a site's atoms differ, the largest is given. An NQR line leaves out the hyperfine field of that order, which would split it.", "The remaining notes are on the crystal's structure and ground state.", "In our tests on oxides of divalent Mn or Ni, the gap in r²SCAN with a U was mostly too narrow, by up to 1.8 eV.", "r²SCAN+U can choose the wrong magnetic order, or give one to a crystal that really has none."], "caution": "The crystal's structure or ground state is in some doubt; see the notes after the results.", "structure": {"cell": {"a": 6.113, "c": 16.245}, "sites": [["Na", "9d", 0.5, 0, 0.5], ["Ni", "9e", 0.5, 0, 0], ["I", "3a", 0, 0, 0], ["O", "6c", 0, 0, 0.2705], ["O", "18h", 0.1477, 0.8523, 0.0657]], "relaxed_in": "r²SCAN+U (U = 2.4 eV on Ni)", "starting_structure": "a calculated one from the Alexandria database"}, "values": {"sites": {"Na": {"Vzz_1e21_V_per_m2": -1.28, "asymmetry": 0.31, "isotope": "23Na", "quadrupole_coupling_size_MHz": 3.22, "highest_NQR_line_MHz": 1.64}, "Ni": {"Vzz_1e21_V_per_m2": -11.5, "asymmetry": 0.02, "isotope": "61Ni", "quadrupole_coupling_size_MHz": 45.2, "highest_NQR_line_MHz": 22.6}, "I": {"Vzz_1e21_V_per_m2": 1.87, "asymmetry": 0.0, "Vzz_axis": "along c", "isotope": "127I", "quadrupole_coupling_size_MHz": 31.1, "highest_NQR_line_MHz": 9.33}, "O1": {"Vzz_1e21_V_per_m2": -1.4, "asymmetry": 0.0, "isotope": "17O", "quadrupole_coupling_size_MHz": 0.867, "highest_NQR_line_MHz": 0.26}, "O2": {"Vzz_1e21_V_per_m2": 13.2, "asymmetry": 0.02, "isotope": "17O", "quadrupole_coupling_size_MHz": 8.15, "highest_NQR_line_MHz": 2.45}}}, "ground_state": {"method": "r²SCAN+U", "program": "our DFT code", "energy_above_hull_meV_per_atom": 30, "magnetic_order": "ferromagnetic", "kind_of_order_is_decided_in_this_method": false}, "notes_on_the_results": {"notes": ["By Löwdin's projections, I's p orbital along the axis of Vzz holds 0.85 electrons, and the two across it 0.84 each on average. These counts move charge from anions to cations, so they compare only between sites with like neighbours, and to about 0.03 electron. In our tests an imbalance of under 0.2 electron followed the gradient poorly.", "The remaining notes are on the crystal's structure and ground state.", "The magnetic order is undecided, since the lowest states are too close to rank with confidence."]}, "run_times": {"this_property": ["Our DFT code, r²SCAN+U single point with electric field gradients (15 atoms, 6×6×6 k-mesh, spin-polarised): 50 s on 4 vCPUs (Intel Xeon).", "Our DFT code, r²SCAN+U single point (15 atoms, 6×6×6 k-mesh, spin-polarised): 78 s on 4 vCPUs (Intel Xeon).", "Together these used 8.5 vCPU-minutes."]}}